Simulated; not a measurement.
{"formula": "RbCeSn2Br8", "space_group": "P-1", "property": "effective masses", "method": {"name": "r²SCAN+U without spin–orbit coupling or phonons, as the bare bands' conductivity masses, averaged over each edge's carriers at 300 K", "program": "The DFT code and BoltzTraP2 26.3.1"}, "notes": ["A carrier's mass is the harmonic mean over directions.", "The distance to the next band is the least at one k-point, among the states within 0.1 eV of the edge.", "A density-of-states mass is that of one band with both spins which would hold as many carriers.", "Spin–orbit coupling on its heavy atoms can change the masses markedly.", "The moments are held in their order, which a real crystal may have lost at 300 K. Another order, even of nearly the same energy, can halve or double a heavy mass.", "Values are capped at 50 mₑ. A heavier mass is only rough, and the interpolation's noise can make it far too light.", "These masses can depend strongly on the U, and with the same U two codes differed by a quarter in one of our tests. Real carriers in such a crystal may hop as small polarons, which are left out.", "Coordinates of k are in the reciprocal axes of the conventional cell.", "The remaining notes are on the crystal's structure and ground state.", "In our tests on UO₂, CeO₂ and CeF₃, the gap in r²SCAN+U was about 1 to 3 eV too narrow (against the measured gaps in Chen and Kaltsoyannis, J. Phys. Chem. C 126, 11426, 2022; Lukens et al., Chemical Science, 2023; and Itoh et al., Journal of Luminescence, 2009).", "r²SCAN+U can choose the wrong magnetic order, or give one to a crystal that really has none."], "caution": "Some of these results are doubtful; see the notes after them.", "values": {"electron_mass_mₑ": 26, "electron_masses_by_direction_mₑ": {"along [1−10]": 11, "at 6° from [110]": "over 50", "at 2° from the normal to the ab plane": "over 50"}, "electron_density_of_states_mass_mₑ": 11, "effective_density_of_conduction_states_at_300_K_per_cm3": 9.6e+20, "conduction_bottom_at": "zone-boundary point k = (0.5, 0.5, 0.5)", "distance_to_the_next_conduction_band_of_its_spin_eV": 0.0, "distance_to_the_conduction_bottom_of_the_other_spin_eV": 0.78, "hole_mass_mₑ": "over 50", "hole_masses_by_direction_mₑ": {"at 10° from the normal to the bc plane": "over 50", "at 24° from [01−1]": "over 50", "at 8° from [011]": "over 50"}, "hole_density_of_states_mass_mₑ": 19, "effective_density_of_valence_states_at_300_K_per_cm3": 2e+21, "valence_top_at": "zone-boundary point k = (0, 0.5, 0.5)", "distance_to_the_next_valence_band_of_its_spin_eV": 0.42, "distance_to_the_valence_top_of_the_other_spin_eV": 0.41}, "structure": {"cell": {"a": 6.696, "b": 7.282, "c": 9.646, "alpha": 85.1, "beta": 87.58, "gamma": 88.65}, "sites": [["Rb", "1a", 0, 0, 0], ["Ce", "1b", 0, 0, 0.5], ["Sn", "2i", 0.4995, 0.4883, 0.2479], ["Br", "2i", 0.2381, 0.8319, 0.2854], ["Br", "2i", 0.2471, 0.3359, 0.4672], ["Br", "2i", 0.2685, 0.8616, 0.7199], ["Br", "2i", 0.2588, 0.3836, 0.0566]], "relaxed_in": "r²SCAN+U (U = 1 eV on Ce)", "starting_structure": "a calculated one from the Alexandria database"}, "ground_state": {"method": "r²SCAN+U", "program": "dft", "energy_above_hull_meV_per_atom": 54, "magnetic_order": "ferromagnetic", "kind_of_order_is_decided_in_this_method": false}, "notes_on_the_results": {"notes": ["Electrons, whose edge lies at the zone-boundary point k = (0.5, 0.5, 0.5): 10.7 mₑ along [1−10], 55 at 6° from [110] and 270 at 2° from the normal to the ab plane, with a harmonic mean of 25.9. Their density-of-states mass, that of one band with both spins which would hold as many carriers as all their valleys do, is 11.3 mₑ. At the edge's own wavevector, the next band of its spin lies 0.04 eV higher. Among the states within 0.1 eV of the edge, that vertical distance falls to zero. The other spin's edge lies about 0.78 eV higher.", "The valence band comes within 0.02 eV of its top at the zone-boundary point k = (0.5, 0.5, 0.5) too.", "Holes, whose edge lies at the zone-boundary point k = (0, 0.5, 0.5): 9200 mₑ at 10° from the normal to the bc plane, 26000 at 24° from [01−1] and 69000 at 8° from [011], with a harmonic mean of 18000. Their band comes within 0.02 eV of that edge at the zone-boundary point k = (0.5, 0.5, 0.5), where the gap counts as direct. Their density-of-states mass, that of one band with both spins which would hold as many carriers as all their valleys do, is 18.6 mₑ. At the edge's own wavevector, the next band of its spin lies 0.44 eV lower. Among the states within 0.1 eV of the edge, that vertical distance falls to about 0.42 eV. The other spin's edge lies about 0.41 eV lower.", "HSE06 puts the conduction bottom at zone-boundary point k = (0, 0.5, 0), so the electrons' masses may differ from these.", "HSE06 puts the valence top at zone-boundary point k = (0.5, 0, 0.5), so the holes' masses may differ from these.", "The gap of these bands, 2.08 eV, is well under HSE06's, 3.68, so their edges may be other states than the real ones, or have other shapes.", "The conduction band may be cerium's 4f, which r²SCAN misplaces.", "The interpolation failed our checks on a uniform k-mesh of 120 points, so these masses are from one of 320, with any finer points near the band edges.", "The remaining notes are on the crystal's structure and ground state.", "The magnetic order is undecided, since the lowest states are too close to rank with confidence."], "on_the_method": {"known_error": "We have no test on magnets or on bands as narrow as its electrons' and holes', whose masses depend strongly on the functional and the U, and whose real carriers often hop as small polarons."}}, "run_times": {"this_property": ["r²SCAN+U single point with band energies, 10 runs (12 atoms, 96 k-points, spin-polarised): from 60 s (bands at 162 k-points) to 3.8 min (bands at 320 k-points) on 16 vCPUs, summing to 19 min.", "BoltzTraP2, band interpolation and Boltzmann transport, 2 runs (12 atoms, 6 bands): 3 s (136 irreducible k-points) and 5 s (921 irreducible k-points) on 4 vCPUs (AMD EPYC).", "Together these used 5.1 vCPU-hours."]}}